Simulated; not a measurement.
{"formula": "GdTmCl6", "space_group": "C2", "property": "magnetic ground state among collinear orders", "method": {"name": "r²SCAN+rVV10", "program": "our DFT code", "known_error": "On compounds whose moments are Gd's in our tests, it told rightly whether a magnet has a net moment or is an antiferromagnet in 74 of 88, and gave a net moment to 14 of the 68 antiferromagnets. Its competing phases and elements may have used any of our builds. Put on one zero, their energies agreed within 0.13 meV per atom in nine of ten, but about one magnetic run in fifty ended in another state."}, "notes": ["The moments are spins alone, and a site's is that within a sphere whose radius is about 0.4 of its atom's shortest bond.", "Tm is calculated as trivalent, with its 4f electrons held in the core, so their moment and levels are left out. Its PAW file is pslibrary's, regenerated with an added f projector that was set by agreement with VASP.", "Tm's empty 4f level may really lie below the conduction band, and narrow the gap.", "The gap in r²SCAN+rVV10 is usually too narrow, unless a real 4f level lies inside it."], "caution": "Some of these results are doubtful; see the notes after them.", "structure": {"cell": {"a": 6.835, "b": 11.795, "c": 6.317, "beta": 111.02}, "sites": [["Gd", "2a", 0, 0, 0], ["Tm", "2a", 0, 0.6674, 0], ["Cl", "4c", 0.2203, 0.8294, 0.2527], ["Cl", "4c", 0.2349, 0.6582, 0.7563], ["Cl", "4c", 0.2469, 0.014, 0.754]], "relaxed_in": "r²SCAN+rVV10", "starting_structure": "a calculated one from the Open Quantum Materials Database"}, "values": {"magnetic_order_without_the_4f_moments_of_Tm": "ferromagnetic", "kind_of_order_is_decided_in_this_method": false, "net_moment_without_the_4f_moments_of_Tm_μB_per_formula_unit": 7.0, "magnetisation_without_the_4f_moments_of_Tm_T": 0.34, "site_moments_without_the_4f_moments_of_Tm_μB": {"Gd": 6.95}}, "ground_state": {"method": "r²SCAN+rVV10", "program": "our DFT code", "energy_above_hull_meV_per_atom": 33}, "notes_on_the_results": {"notes": ["The magnetic order is undecided, since the lowest states are too close to rank with confidence. One of them has opposed spins and no net moment, and the values are for another.", "This is the lowest state found from six collinear starts. With the full k-points, and relaxed only where that promised a gain, the best other state, in which the share of Gd–Gd pairs that are opposed is all at 6.32 Å and all at 6.82 Å, lies within 0.1 meV per Gd of it. The gap depends on the order: in r²SCAN+rVV10 and on the same k-points, another state, with opposed spins and no net moment, has a gap that is 0.06 eV wider."]}}